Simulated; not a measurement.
{"formula": "BaCuP2O7", "space_group": "P-1", "property": "band gap and magnetic moments under pressure", "method": {"name": "r²SCAN, from cells of slightly less and more volume with the shape and atoms relaxed, at 0 K", "program": "dft", "known_error": "In our tests of r²SCAN on nine mostly stiff crystals without moments, the gap's dE/d ln V was on average 1.0 eV from the measured one and its dE/dP 7 meV per GPa, though a soft crystal's error per GPa can be many times that, and those tests say nothing of a magnet's slopes."}, "notes": ["The remaining notes are on the crystal's structure and ground state.", "r²SCAN can choose the wrong magnetic order, or give one to a crystal that really has none."], "caution": "Some of these results are doubtful; see the notes after them.", "values": {"gap_slope_with_pressure_meV_per_GPa": 10.7, "gap_slope_with_log_volume_eV": -0.61, "least_direct_gap_slope_with_log_volume_eV": -0.52, "log_moment_slope_with_log_volume": 0.09, "hydrostatic_bulk_modulus_GPa": 56.6}, "structure": {"cell": {"a": 5.225, "b": 7.424, "c": 7.598, "alpha": 103.07, "beta": 91.39, "gamma": 95.76}, "sites": [["Ba", "2i", 0.1943, 0.2764, 0.4267], ["Cu", "2i", 0.18, 0.1441, 0.9017], ["P", "2i", 0.2886, 0.6885, 0.902], ["P", "2i", 0.3108, 0.7662, 0.283], ["O", "2i", 0.0874, 0.888, 0.295], ["O", "2i", 0.0911, 0.8326, 0.9163], ["O", "2i", 0.2183, 0.5234, 0.75], ["O", "2i", 0.274, 0.6205, 0.0898], ["O", "2i", 0.2986, 0.6563, 0.4275], ["O", "2i", 0.4279, 0.1189, 0.711], ["O", "2i", 0.4365, 0.2191, 0.1012]], "relaxed_in": "r²SCAN", "starting_structure": "a measured one from the Crystallography Open Database"}, "ground_state": {"method": "r²SCAN", "program": "dft", "energy_above_hull_meV_per_atom": 0, "band_gap_eV": 1.83, "magnetic_order": "antiferromagnetic"}, "notes_on_the_results": {"notes": ["With 2% less and more volume (steps of 0.02 in ln V), and the shape and atoms relaxed, in the same magnetic order, the pressure changes by +1.22 and −1.05 GPa, which is a bulk modulus of 56.6 GPa. Each 1% of volume changes a by 0.10%, b by 0.68% and c by 0.26%, and the angles too.", "The r²SCAN gap changes by +9 meV when squeezed and by −16 meV when stretched, so dE/d ln V is −0.61 eV and dE/dP is 10.7 meV per GPa. The two sides differ, so that slope is rough.", "The least direct gap changes by +9 meV when squeezed and by −12 meV when stretched, so its dE/d ln V is −0.52 eV and its dE/dP is 9.1 meV per GPa.", "The integral of the spin density's size, which is 0.10 μB per atom, changes by −0.19% when squeezed and by +0.18% when stretched, so d ln m/d ln V is 0.09.", "A slope of under 1 eV in the volume is within the method's error, so even its sign is unsure.", "The remaining notes are on the crystal's structure and ground state.", "Without a U, the gap in r²SCAN of a compound with moments on an open d shell can be several times too narrow."]}, "run_times": {"this_property": ["r²SCAN relaxation in a fixed cell, 11 runs (44 atoms, 80 k-points, spin-polarised): from 60 s (2 steps) to 2.4 min (6 steps) on 16 vCPUs (AMD EPYC), summing to 17 min.", "r²SCAN single point with band energies, 3 runs (44 atoms, 80 k-points, spin-polarised): from 64 s (bands at 66 k-points) to 1.9 min (bands at 65 k-points) on 16 vCPUs (AMD EPYC), summing to 4.3 min.", "Together these used 5.8 vCPU-hours."]}}